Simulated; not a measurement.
{"material": "amorphous Hf₄₉Al₂₉Zr₂₂ oxynitride with 45% N", "family": "amorphous high-κ oxides", "design": {"base": "Hf", "second": "Zr", "second_percent": 22, "third": "Al", "third_percent": 29, "fourth": null, "fourth_percent": 0, "nitrogen": 45}, "nominal_atomic_percent": {"Al": 11.53, "Hf": 19.49, "N": 27.1, "O": 33.12, "Zr": 8.75}, "method": "One cell of this glass, which learned potentials quenched from the melt and DFT then relaxed. One cell's values scatter about the glass's. Springs kept the hot anions from pairing. So fast a quench leaves more disorder than a real glass has, and the composition may really crystallise or unmix. VASP then calculated the cells in r²SCAN+rVV10 at one k-point, without spin. A cell counts as relaxed if no force is over 0.15 eV/Å. A learned potential proposes how the ions follow a strain or a field, and directions in which it slides are pinned. That can leave one cell's modulus a fifth too high. The moduli are Voigt's averages, an upper bound. Neighbours are counted within 1.32 times the cation's usual distance to its three nearest anions, and their means are over the cations. The mean bond length averages each kind of bond's median. The formation energy is from the elements' crystals and molecules, whose runs had their own cutoff and k-meshes, with no correction. The electrons' responses are plain r²SCAN's. The spectrum is of independent electrons on a finer mesh, with the empty bands raised by HSE06's shift. Tauc's line is fitted where α is 30,000 to 200,000 per cm, and no gap is given where it ends well below the cells' lowest transitions. The index is at 633 nm, from ε∞ in a finite field, with that spectrum's dispersion.", "check_against_measurements": {"summary": "Against measurements on dense films and bulk glasses of oxides and oxynitrides, this method's mean error, and its root-mean-square error in a change, were: density 1% low and 5% (45 cases); Young's modulus 18% low and 21% (29 cases); index 1% high and 3% (34 cases); dielectric constant κ 3% low and 37% (76 cases); Tauc gap 13% low and 23% (31 cases, and 1 with no value). Over amorphous materials of all sorts, they were 1% high and 2% for 50 bond lengths, and 1% high and 13% for 53 coordination numbers. No formation energy or thermal conductivity was compared.", "properties": {"density": {"bar": "met", "least_change_taken_as_resolved": "12%"}, "Young's modulus": {"bar": "missed, with an error in a change of 21% (23% among films), against a bar of 11% and 64% for predicting no change", "least_change_taken_as_resolved": "26%"}, "refractive index": {"bar": "missed, with an error in a change of 4.1% among films, against a bar of 3.5% and 19% for predicting no change", "least_change_taken_as_resolved": "7%"}, "dielectric constant κ": {"bar": "missed, with an error in a change of 37% (45% among films), against a bar of 15% and 90% for predicting no change", "least_change_taken_as_resolved": "57%"}, "Tauc gap": {"bar": "missed, with an error in a change of 23%, against a bar of 9% and 39% for predicting no change", "least_change_taken_as_resolved": "26%"}, "mean bond length": {"bar": "missed, with an error in a change of 2.7% among films, against a bar of 2% and 22% for predicting no change", "least_change_taken_as_resolved": "4%"}, "mean coordination number": {"bar": "missed, with an error in a change of 13% (15% among films), against a bar of 10% and 69% for predicting no change", "least_change_taken_as_resolved": "17%"}}}, "atoms_in_the_cell": {"Al": 12, "Hf": 20, "N": 28, "O": 34, "Zr": 9}, "density_g_per_cm3": 7.296, "youngs_modulus_gpa": 189.207, "mean_coordination": 5.463, "mean_bond_length_angstrom": 2.079, "formation_energy_ev_per_atom": -2.635, "static_dielectric_constant": 20.206, "refractive_index": 2.333, "tauc_gap_ev": 3.424, "bulk_modulus_gpa": 164.402, "shear_modulus_gpa": 72.316, "electronic_dielectric_constant": 5.143, "hse06_gap_between_levels_at_gamma_ev": 3.727, "failures": [], "structure_from_the_learned_potential": {"cubic_cell_side_angstrom": 10.863, "positions_angstrom": {"Al": [[9.836, 8.596, 2.563], [9.209, 3.992, 5.82], [0.727, 0.853, 4.913], [4.26, 2.003, 8.956], [6.727, 9.303, 5.877], [3.699, 1.117, 3.934], [9.04, 7.004, 5.409], [5.463, 7.109, 10.703], [6.051, 4.38, 9.236], [8.808, 1.035, 5.85], [6.584, 4.346, 1.012], [1.152, 8.47, 6.158]], "Hf": [[3.713, 2.125, 1.261], [1.812, 9.408, 3.529], [9.34, 5.843, 2.063], [6.051, 1.969, 5.973], [6.209, 5.525, 6.116], [9.289, 0.704, 2.505], [7.241, 1.338, 0.047], [0.591, 0.273, 0.786], [7.788, 9.093, 0.483], [1.184, 5.999, 4.141], [7.932, 7.236, 8.297], [9.361, 10.71, 9.07], [2.325, 7.128, 1.021], [5.945, 10.016, 8.893], [4.224, 4.603, 3.552], [0.347, 5.452, 7.274], [10.548, 7.486, 10.244], [8.953, 4.226, 9.303], [4.308, 9.916, 0.852], [3.689, 7.773, 8.33]], "N": [[1.2, 8.737, 10.664], [9.048, 0.158, 0.251], [5.911, 8.057, 1.329], [1.722, 3.967, 7.91], [7.289, 3.363, 10.333], [2.286, 7.728, 4.817], [5.131, 9.26, 6.953], [2.599, 0.436, 0.437], [10.767, 7.128, 6.028], [7.287, 0.129, 5.539], [2.233, 9.16, 7.517], [9.316, 7.604, 1.008], [4.542, 0.424, 2.315], [5.926, 8.963, 4.213], [3.667, 6.815, 10.293], [9.144, 8.733, 9.269], [4.052, 9.609, 9.534], [4.369, 3.821, 8.602], [5.162, 3.874, 5.643], [7.217, 5.219, 8.085], [5.371, 6.3, 4.219], [6.412, 8.021, 9.374], [8.145, 9.662, 2.531], [6.227, 10.423, 0.116], [10.76, 1.954, 1.647], [0.039, 10.081, 2.452], [7.697, 7.817, 6.379], [9.874, 3.743, 7.504]], "O": [[2.646, 4.799, 5.03], [9.903, 1.207, 4.458], [9.84, 6.118, 8.774], [8.022, 2.664, 5.8], [4.625, 6.652, 6.879], [3.293, 2.768, 3.199], [5.921, 5.443, 10.67], [0.678, 9.958, 5.297], [5.25, 1.043, 7.773], [0.387, 0.544, 9.461], [7.525, 0.595, 8.885], [8.208, 5.374, 5.34], [10.599, 3.07, 9.858], [1.072, 5.875, 10.84], [9.853, 0.804, 7.25], [8.936, 7.319, 3.646], [1.287, 2.017, 6.106], [9.497, 4.841, 0.376], [7.432, 5.346, 2.21], [7.477, 1.539, 2.097], [1.949, 0.655, 3.664], [3.093, 8.731, 2.047], [5.15, 3.782, 1.859], [0.12, 4.842, 2.623], [2.798, 5.792, 2.581], [5.571, 1.587, 4.151], [3.545, 10.061, 4.82], [2.018, 6.485, 8.182], [10.805, 4.68, 5.291], [2.741, 1.228, 8.355], [2.429, 3.511, 0.219], [3.785, 1.601, 5.75], [4.982, 1.88, 10.551], [0.587, 7.525, 2.761]], "Zr": [[3.613, 10.67, 6.794], [4.312, 7.952, 5.172], [6.4, 10.793, 3.284], [0.476, 2.258, 8.022], [3.101, 3.437, 6.429], [0.423, 3.706, 0.844], [2.095, 10.174, 9.431], [2.735, 4.894, 9.489], [6.707, 7.468, 3.079]]}}, "structure_relaxed_by_dft": {"cubic_cell_side_angstrom": 10.875, "positions_angstrom": {"Al": [[9.889, 8.602, 2.601], [9.216, 4.007, 5.845], [0.745, 0.867, 4.922], [4.259, 1.982, 8.972], [6.745, 9.312, 5.868], [3.712, 1.103, 3.946], [9.069, 7.011, 5.439], [5.451, 7.101, 10.706], [6.055, 4.363, 9.246], [8.821, 1.042, 5.866], [6.58, 4.344, 1.01], [1.189, 8.487, 6.156]], "Hf": [[3.714, 2.126, 1.272], [1.844, 9.444, 3.511], [9.34, 5.837, 2.083], [6.058, 1.955, 5.978], [6.199, 5.501, 6.115], [9.338, 0.732, 2.523], [7.223, 1.339, 0.057], [0.602, 0.279, 0.772], [7.862, 9.138, 0.587], [1.186, 6.008, 4.166], [7.844, 7.225, 8.317], [9.344, 10.705, 9.102], [2.286, 7.138, 1.061], [5.96, 10.018, 8.881], [4.214, 4.603, 3.542], [0.36, 5.481, 7.304], [10.509, 7.489, 10.267], [8.963, 4.238, 9.32], [4.308, 9.944, 0.806], [3.783, 7.772, 8.358]], "N": [[1.131, 8.78, 10.666], [9.064, 0.185, 0.26], [5.993, 8.034, 1.298], [1.723, 3.976, 7.937], [7.297, 3.362, 10.357], [2.307, 7.754, 4.806], [5.141, 9.287, 6.917], [2.609, 0.441, 0.436], [10.823, 7.133, 6.017], [7.296, 0.138, 5.547], [2.268, 9.157, 7.524], [9.354, 7.614, 1.06], [4.57, 0.427, 2.291], [5.96, 8.958, 4.2], [3.639, 6.845, 10.344], [8.972, 8.731, 9.39], [4.051, 9.707, 9.495], [4.374, 3.807, 8.613], [5.158, 3.862, 5.632], [7.223, 5.191, 8.087], [5.385, 6.289, 4.217], [6.138, 7.915, 9.175], [8.208, 9.689, 2.573], [6.266, 10.371, 0.082], [10.802, 1.974, 1.667], [0.059, 10.099, 2.446], [7.734, 7.851, 6.414], [9.897, 3.758, 7.523]], "O": [[2.636, 4.805, 5.031], [9.924, 1.195, 4.479], [9.82, 6.15, 8.764], [8.034, 2.674, 5.799], [4.631, 6.654, 6.838], [3.319, 2.76, 3.215], [5.933, 5.444, 10.673], [0.724, 9.985, 5.309], [5.249, 1.032, 7.777], [0.371, 0.53, 9.458], [7.531, 0.622, 8.91], [8.216, 5.395, 5.38], [10.605, 3.081, 9.883], [1.052, 5.906, 10.836], [9.842, 0.807, 7.283], [8.971, 7.314, 3.67], [1.282, 2.036, 6.125], [9.509, 4.886, 0.364], [7.441, 5.319, 2.218], [7.497, 1.522, 2.111], [1.957, 0.676, 3.663], [3.121, 8.746, 2.019], [5.133, 3.795, 1.844], [0.125, 4.875, 2.629], [2.799, 5.794, 2.573], [5.556, 1.564, 4.166], [3.573, 10.093, 4.791], [2.064, 6.492, 8.176], [10.798, 4.709, 5.306], [2.731, 1.237, 8.365], [2.434, 3.519, 0.23], [3.788, 1.602, 5.76], [4.996, 1.827, 10.568], [0.642, 7.563, 2.762]], "Zr": [[3.619, 10.679, 6.792], [4.326, 7.962, 5.157], [6.409, 10.815, 3.287], [0.466, 2.256, 8.047], [3.085, 3.433, 6.437], [0.437, 3.723, 0.852], [2.07, 10.167, 9.399], [2.754, 4.91, 9.506], [6.724, 7.439, 3.078]]}}, "run_times": ["melt and quench on the learned potential PET-MAD-S 1.6 (with VASP's single points, to correct its pressure), 6 runs (101 to 103 atoms): 3,664 to 6,829 s each on 4 vCPUs (AMD EPYC, Intel Xeon).", "r²SCAN+rVV10 relaxation in VASP, 6 runs (101 to 103 atoms): 317 to 1,839 s each on 16 vCPUs (AMD EPYC, Intel Xeon).", "r²SCAN response to a field in VASP, 4 runs (101 to 103 atoms): 1,100 to 1,935 s each on 16 vCPUs (AMD EPYC, Intel Xeon).", "r²SCAN+rVV10 force constants in VASP, 4 runs (101 to 103 atoms): 499 to 764 s each on 16 vCPUs (AMD EPYC, Intel Xeon).", "r²SCAN+rVV10 elastic constants in VASP, 6 runs (101 to 103 atoms): 831 to 1,487 s each on 16 vCPUs (AMD EPYC, Intel Xeon).", "HSE06 levels in VASP, 4 runs (101 to 103 atoms): 164 to 308 s each on 16 vCPUs (AMD EPYC, Intel Xeon).", "r²SCAN optical spectrum in VASP, 4 runs (101 to 103 atoms): 614 to 989 s each on 16 vCPUs (AMD EPYC, Intel Xeon)."]}